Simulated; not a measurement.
{"property": "core-level binding energies and their shifts (XPS)", "surface": "amorphous SiO₂ with 4.1 OH per nm²", "species": "HfF4 (hafnium tetrafluoride), adsorbed whole. Its Hf is bonded to 2 O of the surface. It accepts 2 hydrogen bonds.", "structure_from": "r²SCAN+rVV10 in our DFT code relaxed it, after a search with a learned potential. It's the lowest structure found in which the adsorbate stays whole, and its reactions, which may lead lower, weren't searched for. In that functional it lies at -1.68 eV from the clean slab and the free adsorbate.", "series": ["Core levels after adsorption of compounds of Hf on amorphous SiO₂ with 4.1 OH per nm², changing the ligands", "Core levels after adsorption of the compounds MF4 on amorphous SiO₂ with 4.1 OH per nm², changing the central atom M", "Core levels after adsorption of HfF4 on hydroxylated amorphous oxides, changing the oxide", "Core levels after adsorption of HfF4 on the metals, nitrides and oxides that meet in selective deposition, changing the surface", "Core levels after adsorption of HfF4 on amorphous SiO₂, changing how the surface is ended"], "slab": "The slab was cut from a glass that the learned potential PET-MAD-S 1.6 quenched from the melt, and that r²SCAN+rVV10 relaxed to zero stress. Its lower part is held, and the cut bonds there are capped with H or OH. That potential chose which silanols to condense, and annealed the top, and r²SCAN+rVV10 then chose among several forms. Here its cell has 60 O, 29 Si, 12 H, Hf and 4 F in all, on 1.45 nm², which makes 0.69 of the added species per nm². This is one patch of 1.5 nm² of one glass, whose sites differ from each other and from other patches'. It has strained small rings, and hollows about 5 Å deep. The clean face is metastable, as a rearranged form of a slab of 101 atoms lies about 1.6 eV lower in r²SCAN+rVV10.", "definition": "A binding energy is the energy that takes one electron out of that atom's core shell, with the other electrons relaxed and the nuclei held, as in the main line of an X-ray photoelectron spectrum (XPS). It counts from the clean face's vacuum level, with the substrate's own lines held where they are on the clean face, as spectra are aligned in practice. A measured spectrum counts from the sample's Fermi level, and so lies several eV lower, so it's the distances between the lines here, the substrate's included, that compare with one. A shift is this line less the other, so that a positive one is a higher binding energy. Its initial-state part is the change in the depth of the shell's Kohn–Sham level without a hole, and its final-state part is the rest, which is negative where the hole is better screened. Satellites, multiplets and vibrations are left out.", "method": "Plane-wave PAW DFT in VASP 6.6.1, in r²SCAN, HSE06 and PBEsol, all on that one structure, with a cutoff of 450 eV, real-space projectors, Gaussian smearing of 0.05 eV, the Γ point, and the Coulomb kernel cut off across the vacuum. The PAW files are O, Si_GW, H, Hf_sv_GW and F. Each energy is the difference of two self-consistent total energies, with and without the hole (ΔSCF). The hole is spherical and has no spin, and the rest of the core is frozen. The runs have no spin. The electron leaves the slab. Our own classical correction turns the thin slab, with a hole in every cell, into a thick solid with one hole. It treats the hole as a charge in a layered dielectric (after Komsa and Pasquarello, Phys. Rev. Lett. 110, 095505, 2013), whose permittivity is the slab's own answer to a field in r²SCAN. With a hole the bands' fillings are held, with few or no empty bands, so VASP's warnings of too few bands and of their order are expected. The energy is minimised until a step gains under 3 meV, or for at most 16 steps (twice, if those still gain over 30), in PBEsol from the ground state's orbitals, and then in each other functional from the last one's. That aims at the state which grows out of the ground state, though where the hole pulls an empty level down, electrons can drift into it. Charges are Bader's, from critic2, and count the hole's own. They're only a rough guide to a shift, since a hole makes its atom's basin swell, and the border between two atoms of one element moves easily. So a species' gain of Bader electrons overstates what the hole draws from the slab, most of all where its atom is bonded to the surface. A bond here is a distance within about 0.4 Å of the sum of two covalent radii.", "scale": "The calculation gives only differences, so each functional is made to match one measured line of each element, which no shift depends on: Hf 4f7/2 at 14.2 eV from the Fermi level in hafnium (as given by the X-Ray Data Booklet), with HSE06 made to match r²SCAN on HfCl4 gas instead; F 1s at 694.31 eV in HF gas (as given by Beach, 1985); O 1s at 539.9 eV in H2O gas (as given by Ozaki et al., 2016); Si 2p3/2 at 107.1 eV in SiH4 gas (our estimate from the 107.3 eV that Ozaki et al., 2016 give for Si 2p, which we take for the doublet's centre). ", "known_errors": "Our lab check was on OH, water and small molecules on oxides, half of them on TiO₂. r²SCAN missed 14 measured shifts between two lines of one element in one sample by 0.30 eV on average, or 11% of their mean size (HSE06 by 0.31 eV and PBEsol by 0.29 eV), and by 1.1 at most, and had the right sign in 14 of the 14 of 0.2 eV or more. It missed 4 distances between lines of unlike elements by 0.34 eV on average, or 0.16% (HSE06 by 0.26 eV and PBEsol by 0.53 eV), and by 0.5 at most. That met our own marks. It had no case like this one, with such a species on this sort of substrate, so these values' errors may be larger. A transition metal's own line in a compound is less sure: r²SCAN missed 6 measured shifts of Ti, Cr, Fe and Co between gases by 0.45 eV on average, or 18% (HSE06 by 0.30 eV). The scale of Hf is set in a metallic crystal, and carries over to other materials less well. On such scales r²SCAN's binding energies of gases were off from measurements by -0.1 to +0.1 eV for Sn, -1.2 to -0.3 eV for Ti, -1.1 to -0.3 eV for Cr, +0.3 to +0.4 eV for Fe and +0.2 to +0.9 eV for Co (at most 0.3%), and no other element was tested. A distance between such a line and another element's has that error too, and shifts between like compounds should be surer. On the molecules by which we chose the PAW files, r²SCAN's shifts differed on average from those of all-electron PySCF, whose whole core relaxes, by 0.04 eV for Hf (2%; 3 molecules; 0.25 eV in the final-state part alone), 0.03 eV for F (3%; 8 molecules; 0.01 eV in the final-state part alone), 0.03 eV for O (2%; 8 molecules; 0.05 eV in the final-state part alone) and 0.18 eV for Si (7%; 6 molecules; 0.11 eV in the final-state part alone). In tests on a few insulators and semiconductors, a line moved by 0.03 eV on average and 0.16 at most with the holes twice as far apart, at the same coverage (21 holes, in PBEsol); by 0.03 eV on average and 0.10 at most with a thicker slab (9 holes, in PBEsol); by 0.01 eV on average and 0.08 at most with a finer k-mesh (15 holes, in PBEsol); by 0.03 eV on average and 0.13 at most with a cutoff of 600 eV and exact projectors (9 holes, in r²SCAN). Between our thin slabs of one compound, the distance of the substrate's own lines from each other varies by up to about 0.4 eV (0.7 in SrTiO₃). No shift of a surface species from a free molecule was checked against measurements, and such a one also has the error of the face's vacuum level. The lines are for this coverage, and include the field of the species in the other cells. In three PBEsol tests outside metals, a quarter of the coverage moved a line by 0.14 to 0.37 eV, or 14 to 27% of the species' change to the vacuum level. A line also depends on its structure: bonds 0.02 Å shorter moved one molecule's Hf 4f by 0.22 eV.", "substrate": {"about": "Its own lines are of a hole on one atom near the clean slab's middle, which is only 5 Å under its outermost atoms, moved by their initial-state shifts to the mean of that element's atoms there.", "binding_energy_eV": {"Si 2p3/2": {"r²SCAN": 108.86, "HSE06": 108.91, "PBEsol": 108.59}, "O 1s": {"r²SCAN": 538.2, "HSE06": 538.17, "PBEsol": 538.16}}, "standard_deviation_of_those_atoms'_levels_in_r²SCAN_eV": {"Si": 0.18, "O": 0.16}, "electronic_permittivity_in_the_slab's_middle_in_r²SCAN": 2.3, "change_of_the_vacuum_level_from_the_clean_face's_in_r²SCAN_eV": 0.82}, "lines": [{"line": "Hf 4f7/2", "atom": "Hf1", "which_is": "Hf in HfF4, bonded to 4 F, and to 2 O of the surface", "atoms_like_it_with_itself": 1, "bond_lengths_ang": {"F": [1.89, 1.92, 1.93, 2.0], "surface O": [2.29, 2.35]}, "height_over_the_clean_face's_outermost_heavy_atom_ang": 1.3, "binding_energy_eV": {"r²SCAN": 23.27, "HSE06": 23.32, "PBEsol": 22.84}, "shifts": [{"from": "free HfF4's Hf bonded to 4 F", "eV": {"r²SCAN": -1.94, "HSE06": -1.96, "PBEsol": -2.02}, "initial-state_part_in_r²SCAN_eV": -0.87, "final-state_part_in_r²SCAN_eV": -1.07}], "in_r²SCAN": {"bader_charge_without_and_with_the_hole_e": [2.75, 3.01], "species'_gain_of_bader_electrons_with_the_hole": 0.19, "correction_for_the_hole's_images_already_included_eV": 2.5}}, {"line": "F 1s", "atom": "F2", "which_is": "F in HfF4, bonded to Hf", "atoms_like_it_with_itself": 4, "bond_lengths_ang": {"Hf": [1.89]}, "height_over_the_clean_face's_outermost_heavy_atom_ang": 2.7, "binding_energy_eV": {"r²SCAN": 690.57, "HSE06": 690.54, "PBEsol": 690.56}, "shifts": [{"from": "free HfF4's F bonded to Hf", "eV": {"r²SCAN": -2.02, "HSE06": -2.06, "PBEsol": -2.06}, "initial-state_part_in_r²SCAN_eV": -1.28, "final-state_part_in_r²SCAN_eV": -0.74}], "in_r²SCAN": {"bader_charge_without_and_with_the_hole_e": [-0.68, 0.07], "species'_gain_of_bader_electrons_with_the_hole": 0.11, "range_of_the_like_atoms'_initial-state_shifts_from_this_one_eV": [-0.17, 0.34], "correction_for_the_hole's_images_already_included_eV": 2.6}}, {"line": "O 1s", "atom": "O3", "which_is": "surface O bonded to H and Si, and to Hf of the species", "atoms_like_it_with_itself": 1, "bond_lengths_ang": {"H": [1.0], "Si": [1.64], "species Hf": [2.35]}, "hydrogen_bonds": ["donated to O, 1.60 Å from the H"], "height_over_the_clean_face's_outermost_heavy_atom_ang": -0.5, "binding_energy_eV": {"r²SCAN": 538.71, "HSE06": 538.72, "PBEsol": 538.63}, "shifts": [{"from": "the substrate's own line", "eV": {"r²SCAN": 0.51, "HSE06": 0.55, "PBEsol": 0.47}, "initial-state_part_in_r²SCAN_eV": 0.21, "final-state_part_in_r²SCAN_eV": 0.3}], "in_r²SCAN": {"bader_charge_without_and_with_the_hole_e": [-1.51, -0.87], "correction_for_the_hole's_images_already_included_eV": 2.31}}, {"line": "O 1s", "atom": "O4", "which_is": "surface O bonded to H and Si, and to Hf of the species", "atoms_like_it_with_itself": 1, "bond_lengths_ang": {"H": [0.97], "Si": [1.66], "species Hf": [2.29]}, "height_over_the_clean_face's_outermost_heavy_atom_ang": -0.4, "binding_energy_eV": {"r²SCAN": 539.73, "HSE06": 539.74, "PBEsol": 539.61}, "shifts": [{"from": "the substrate's own line", "eV": {"r²SCAN": 1.52, "HSE06": 1.57, "PBEsol": 1.45}, "initial-state_part_in_r²SCAN_eV": 1.03, "final-state_part_in_r²SCAN_eV": 0.49}], "in_r²SCAN": {"bader_charge_without_and_with_the_hole_e": [-1.47, -0.88], "correction_for_the_hole's_images_already_included_eV": 2.32}}], "agreement_of_the_functionals": {"shifts_whose_sign_they_agree_on": 4, "shifts_whose_sign_they_disagree_on": 0, "their_mean_span": "0.08 eV, or 5% of the shifts' mean size"}, "clean_face's_top_atoms'_binding_energies_in_r²SCAN_eV": ["O bonded to H and Si, 0.0 Å deep: 537.80", "O bonded to H and Si, 0.4 Å deep: 538.92", "O bonded to 2 Si, 2.8 Å deep: 538.15"], "structure": {"about": "In Å, with z along the outward normal. The atoms with lines are numbered, and the rest of the species and the slab's nearest atoms follow.", "cell_ang": [[12.048, 0.0, 0.0], [-0.184, 12.041, 0.0], [0.0, 0.0, 23.0]], "atoms": ["Hf1 0.00 0.00 0.00", "F2 1.28 -0.28 1.36", "O3 -1.41 0.38 -1.84", "O4 1.46 0.59 -1.67", "F -1.59 -0.77 0.76", "F 0.46 -1.64 -1.04", "F -0.13 1.92 0.07", "H 1.65 -0.26 -2.10", "H -2.05 -0.38 -1.84", "Si -1.60 1.72 -2.75", "Si 1.36 1.91 -2.67", "H 1.31 -3.25 -1.15", "H -2.40 -1.95 -0.54", "O -2.63 -1.83 -1.47", "O -0.14 2.44 -2.76", "O 1.87 1.40 -4.14", "O -2.73 2.65 -2.12", "O 2.34 3.06 -2.07", "O -1.91 1.29 -4.31", "O 1.44 -4.04 -1.70", "O -1.08 -3.77 -2.62", "Si 0.48 -4.07 -2.99", "O 0.86 -2.92 -4.07", "O -2.70 -1.98 -3.99", "H -2.78 3.61 -2.28", "Si -2.45 -2.91 -2.66"]}, "run_times": ["the ground state of a slab in VASP, in PBEsol and then r²SCAN and then HSE06, with its answer to a field (106 atoms): 1,022 s on 16 vCPUs (AMD EPYC).", "a core hole of a slab in VASP, in PBEsol and then r²SCAN and then HSE06, 4 runs (106 atoms): 609 to 950 s each on 16 vCPUs (AMD EPYC)."]}